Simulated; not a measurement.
{"material": "amorphous SiO₂/largely crystalline HfO₂ with an oxide layer of 50% Li and 50% Sc", "family": "dipole layers between amorphous silica and largely crystalline hafnia", "design": {"dopant": "Sc", "codopant": "Li", "share": 50}, "added_cations_1e14_per_cm2": {"Li": 3.63, "Sc": 3.63}, "method": "Learned potentials made this structure. NEP89 quenched the two films, and PET-MAD relaxed them, and then, with every mass set to 25 u, melted the middle of the stack at 5000 K, held it at 3200 K for 4.5 ps, cooled it to 1400 K in 9 ps and then to 100 K, and relaxed it. r²SCAN at 500 eV (PAW, Γ point, dipole correction) then relaxed it for up to 12 steps, towards 0.12 eV/Å. Atoms tagged 0 stayed where the potentials put them, and those tagged 2 moved as one body. The undoped stacks' and crystalline oxides' values were calculated beforehand in the DFT code, with the same PAW files. A threshold shift is the vacuum step of a blank, which is the same stack with a layer of HfO₂, less this stack's.", "check_against_measurements": "This method missed its check: for six elements, differences between mean shifts were 0.32 V off, where 0.25 was allowed and predicting no change gives 0.44. That supports a large change's direction, and not its size. The other quantities are unchecked. No measured shift was compared for Li. Measured with Sc alone, in other stacks: −0.05 V for a whole film of its oxide, with fixed charge taken out (Adachi et al., ECS Transactions 11(4), 157, 2007).", "limits": "There is no silicon channel, gate metal or fixed charge, and the layer was put at the interface by hand. The potentials have no explicit long-range electrostatics. PET-MAD's energies favour large dipoles more than r²SCAN's do, so it probably exaggerates differences between layers. The slab's free faces can set its gap. The melt's height is fixed by an assumed volume for each oxide, which the added thickness mostly repeats.", "note": "This is one small glass. Its step scatters from glass to glass by 0.6 to 1.2 V, depending on the layer, so only the mean of many is a prediction. A state's shares are as the DFT code divides it among the atoms, and another division would give other shares.", "zero_of_the_shifts": "The blank only adds HfO₂ to HfO₂, which should shift nothing, yet its vacuum step lies 0.26 ± 0.05 V from that of the stack with no layer, for an unknown cause. So the zero of these shifts is unsure by about that much, and those from the blank were mostly more negative than the measured ones.", "threshold_shift_of_all_cells_V": {"mean": -0.654, "standard_error": 0.082, "cells": 128, "mean_from_the_stack_with_no_layer": -0.389}, "r2SCAN": {"vacuum_step_hafnia_less_silica_eV": -0.051, "slab_gap_eV": 4.103, "highest_filled_state_shares": {"O": 0.94, "Si": 0.0, "Hf": 0.05, "Sc": 0.0, "Li": 0.0}, "lowest_empty_state_shares": {"O": 0.21, "Si": 0.01, "Hf": 0.03, "Sc": 0.74, "Li": 0.0}, "threshold_shift_V": -0.403, "largest_force_left_eV_per_angstrom": 0.094, "dopants": {"Li": {"effective_coordination_number": 3.21, "oxygen_bond_angstrom": 2.026, "share_of_its_oxygens_on_Si": 0.5, "share_of_its_oxygens_on_Hf": 0.64}, "Sc": {"effective_coordination_number": 4.6, "oxygen_bond_angstrom": 2.067, "share_of_its_oxygens_on_Si": 0.72, "share_of_its_oxygens_on_Hf": 0.44}}, "Si_O_Si_bridges": 39, "oxygens_on_one_Si": 19, "O_O_bonds": 0}, "structure_from_the_learned_potentials": {"cell_angstrom": [10.5, 10.5, 28.0], "elements": "O O Si Si Si O O O Si O O Si O O Si O Si O Si Si O O O O O Si O Si O O O O Si O Si Si O O Si O O O O Si O O O O O O Si O O Si O O O O O O Si O Si O Si Si O O O Si Si O O O O O O O Hf O O Hf O Hf O Hf Hf O Hf O Hf Hf O O Hf O O O Hf O O O O O O Hf O O Hf O O Hf O O Hf O Hf O Hf O Hf Hf Hf O Hf O Hf O O O Hf O O O O O O O O O Hf O O Hf O Sc Sc Li O Li O Sc Sc O O Li Li O O O", "tags": "1110001110011001101110100001111000000010001001111010111100111110101110002211112111212211122112112221222112211121111121111221221112121211221111121111111111111111", "positions_angstrom": [[5.498, 8.735, 10.529], [1.321, 1.377, 10.486], [0.782, 6.698, 10.972], [5.177, 0.056, 6.822], [10.236, 8.836, 7.207], [8.065, 0.122, 8.521], [3.393, 4.446, 13.408], [0.453, 0.499, 12.788], [4.794, 2.252, 10.934], [1.141, 4.42, 7.601], [4.697, 5.555, 5.641], [2.056, 5.284, 13.367], [6.236, 9.131, 13.693], [2.021, 5.082, 5.236], [1.091, 3.98, 6.035], [1.129, 8.114, 11.553], [4.65, 8.667, 13.775], [6.965, 6.523, 6.784], [9.075, 10.039, 9.647], [4.838, 4.79, 9.471], [1.175, 6.365, 9.433], [5.476, 10.496, 8.384], [7.965, 6.801, 9.165], [4.266, 1.364, 6.422], [8.49, 2.088, 6.792], [3.159, 6.142, 5.767], [2.283, 10.496, 5.451], [5.006, 10.14, 9.888], [1.277, 5.425, 11.903], [3.66, 2.161, 9.788], [5.104, 6.195, 10.254], [9.384, 10.019, 6.411], [2.674, 8.983, 5.965], [4.204, 9.258, 6.542], [2.622, 1.268, 6.435], [8.585, 3.684, 6.448], [8.774, 4.814, 7.628], [2.877, 6.382, 7.354], [2.551, 1.018, 9.558], [6.706, 0.15, 6.215], [2.934, 7.616, 5.083], [1.292, 8.655, 6.796], [10.104, 2.941, 11.936], [8.154, 0.487, 6.943], [1.854, 2.555, 5.856], [8.5, 8.886, 10.658], [3.226, 4.722, 9.285], [4.378, 8.281, 15.328], [2.111, 2.106, 15.029], [9.471, 7.399, 7.015], [7.742, 2.582, 14.899], [7.084, 4.106, 5.857], [7.139, 7.01, 11.736], [0.07, 1.437, 11.54], [5.684, 0.845, 10.789], [4.752, 7.291, 12.736], [10.009, 3.853, 5.602], [5.543, 4.683, 8.005], [0.62, 8.905, 14.83], [9.621, 6.384, 11.124], [8.348, 7.292, 10.636], [5.476, 3.665, 10.48], [2.532, 1.381, 16.51], [2.164, 1.002, 7.994], [5.538, 7.315, 11.303], [2.068, 5.464, 8.417], [6.498, 2.1, 14.056], [3.368, 10.145, 9.949], [4.345, 2.11, 12.449], [8.352, 6.4, 7.647], [6.032, 5.204, 6.531], [10.206, 9.215, 8.788], [9.404, 3.306, 21.273], [1.898, 10.167, 20.654], [9.726, 1.675, 19.243], [4.89, 6.329, 17.398], [2.17, 6.718, 14.053], [10.174, 6.851, 17.078], [3.34, 8.567, 21.102], [0.874, 1.626, 17.028], [7.719, 4.398, 19.366], [8.912, 8.294, 17.689], [9.982, 8.651, 22.917], [6.048, 3.784, 20.15], [1.928, 1.572, 22.579], [3.109, 1.53, 20.916], [7.622, 7.577, 14.263], [5.075, 5.74, 20.086], [6.473, 5.122, 16.729], [4.158, 3.349, 21.068], [8.715, 1.388, 21.068], [0.66, 0.072, 18.879], [3.031, 8.085, 19.123], [6.839, 4.723, 21.813], [5.993, 10.393, 19.909], [1.827, 1.665, 19.341], [9.794, 7.001, 21.031], [7.241, 7.714, 22.844], [5.966, 6.587, 21.892], [9.529, 10.283, 17.45], [9.909, 10.142, 20.777], [1.533, 3.523, 20.779], [2.009, 8.618, 22.732], [6.875, 1.894, 20.287], [3.53, 9.642, 13.204], [0.655, 6.893, 22.492], [1.752, 6.782, 20.794], [1.372, 4.332, 16.776], [6.015, 7.299, 18.938], [2.538, 4.991, 19.015], [1.921, 4.998, 22.802], [5.201, 2.036, 17.422], [3.16, 2.68, 17.42], [8.106, 8.677, 15.821], [8.624, 1.617, 17.51], [5.311, 3.925, 18.171], [8.748, 5.21, 21.034], [7.453, 6.672, 17.627], [0.81, 3.433, 18.698], [4.712, 4.229, 15.697], [1.094, 6.708, 18.72], [3.052, 5.143, 21.093], [0.54, 3.355, 22.473], [0.251, 8.544, 18.816], [8.411, 8.51, 21.439], [9.924, 1.39, 22.761], [3.512, 8.505, 17.166], [10.421, 5.136, 19.346], [9.627, 3.383, 17.266], [7.408, 10.304, 21.437], [3.364, 4.839, 17.183], [9.945, 5.181, 22.814], [7.631, 8.925, 19.2], [5.425, 8.358, 20.655], [7.44, 6.827, 20.459], [5.289, 9.032, 18.022], [3.97, 6.734, 22.154], [4.336, 10.491, 21.34], [4.222, 1.15, 15.884], [0.783, 4.528, 14.152], [0.26, 3.093, 15.596], [4.613, 1.239, 19.144], [2.31, 6.806, 16.946], [0.716, 10.24, 22.367], [7.117, 3.056, 16.411], [1.525, 9.349, 13.102], [9.739, 4.658, 12.814], [5.958, 0.653, 12.905], [9.334, 6.635, 13.916], [4.666, 5.742, 14.214], [2.455, 10.288, 17.198], [4.1, 2.702, 14.274], [0.533, 7.034, 15.244], [8.799, 3.728, 14.393], [6.599, 6.075, 14.95], [6.382, 9.675, 16.481], [9.805, 10.157, 15.391], [9.397, 0.76, 10.617], [8.911, 1.49, 15.431], [6.8, 0.768, 17.765]]}, "structure_after_r2SCAN": {"cell_angstrom": [10.5, 10.5, 28.0], "elements": "O O Si Si Si O O O Si O O Si O O Si O Si O Si Si O O O O O Si O Si O O O O Si O Si Si O O Si O O O O Si O O O O O O Si O O Si O O O O O O Si O Si O Si Si O O O Si Si O O O O O O O Hf O O Hf O Hf O Hf Hf O Hf O Hf Hf O O Hf O O O Hf O O O O O O Hf O O Hf O O Hf O O Hf O Hf O Hf O Hf Hf Hf O Hf O Hf O O O Hf O O O O O O O O O Hf O O Hf O Sc Sc Li O Li O Sc Sc O O Li Li O O O", "tags": "1110001110011001101110100001111000000010001001111010111100111110101110002211112111212211122112112221222112211121111121111221221112121211221111121111111111111111", "positions_angstrom": [[5.551, 8.784, 10.493], [1.441, 1.533, 10.492], [0.795, 6.816, 10.825], [5.177, 0.056, 6.822], [10.236, 8.836, 7.207], [8.065, 0.122, 8.521], [3.45, 4.722, 13.341], [0.503, 0.479, 12.724], [4.814, 2.315, 10.848], [1.141, 4.42, 7.601], [4.697, 5.555, 5.641], [2.123, 5.556, 13.193], [6.304, 9.216, 13.493], [2.021, 5.082, 5.236], [1.091, 3.98, 6.035], [1.118, 8.255, 11.334], [4.727, 8.75, 13.631], [6.965, 6.523, 6.784], [9.116, 10.09, 9.641], [4.84, 4.834, 9.461], [1.131, 6.436, 9.294], [5.476, 10.496, 8.384], [7.955, 6.862, 9.138], [4.266, 1.364, 6.422], [8.49, 2.088, 6.792], [3.159, 6.142, 5.767], [2.283, 10.496, 5.451], [5.027, 10.192, 9.901], [1.356, 5.554, 11.72], [3.795, 2.18, 9.592], [5.118, 6.262, 10.183], [9.384, 10.019, 6.411], [2.674, 8.983, 5.965], [4.204, 9.258, 6.542], [2.622, 1.268, 6.435], [8.585, 3.684, 6.448], [8.774, 4.814, 7.628], [2.877, 6.382, 7.354], [2.614, 1.081, 9.538], [6.706, 0.15, 6.215], [2.934, 7.616, 5.083], [1.292, 8.655, 6.796], [10.222, 2.993, 11.95], [8.154, 0.487, 6.943], [1.854, 2.555, 5.856], [8.514, 8.96, 10.662], [3.217, 4.762, 9.32], [4.507, 8.418, 15.195], [2.074, 2.293, 14.795], [9.471, 7.399, 7.015], [7.79, 2.735, 14.639], [7.084, 4.106, 5.857], [7.17, 7.029, 11.672], [0.171, 1.488, 11.525], [5.716, 0.906, 10.789], [4.821, 7.32, 12.68], [10.009, 3.853, 5.602], [5.543, 4.683, 8.005], [0.681, 9.003, 14.766], [9.654, 6.456, 11.022], [8.37, 7.366, 10.596], [5.518, 3.732, 10.457], [2.495, 1.539, 16.27], [2.164, 1.002, 7.994], [5.577, 7.359, 11.243], [2.068, 5.464, 8.417], [6.592, 2.243, 13.737], [3.395, 10.206, 9.978], [4.15, 2.246, 12.272], [8.352, 6.4, 7.647], [6.032, 5.204, 6.531], [10.206, 9.215, 8.788], [9.419, 3.479, 20.998], [1.913, 10.339, 20.38], [9.719, 1.85, 18.974], [4.975, 6.385, 17.204], [2.142, 7.062, 13.716], [10.17, 6.959, 16.885], [3.356, 8.74, 20.828], [0.848, 1.806, 16.784], [7.531, 4.67, 18.823], [8.937, 8.467, 17.457], [9.998, 8.823, 22.643], [6.007, 3.93, 19.906], [1.944, 1.744, 22.305], [3.125, 1.703, 20.642], [7.651, 7.609, 14.137], [5.065, 5.899, 19.852], [6.657, 5.171, 16.8], [4.173, 3.521, 20.794], [8.73, 1.56, 20.794], [0.663, 0.226, 18.616], [3.072, 8.223, 18.858], [6.854, 4.895, 21.539], [6.012, 10.56, 19.628], [1.816, 1.826, 19.09], [9.81, 7.173, 20.757], [7.256, 7.886, 22.57], [5.981, 6.759, 21.618], [9.555, 10.442, 17.199], [9.924, 10.314, 20.503], [1.548, 3.695, 20.505], [2.025, 8.791, 22.458], [6.918, 2.104, 20.01], [3.591, 9.684, 13.038], [0.67, 7.066, 22.218], [1.767, 6.955, 20.52], [1.379, 4.501, 16.583], [6.005, 7.477, 18.678], [2.544, 5.161, 18.759], [1.936, 5.17, 22.528], [5.196, 2.168, 17.115], [3.145, 2.807, 17.175], [8.123, 8.818, 15.603], [8.623, 1.745, 17.236], [5.234, 4.005, 17.975], [8.764, 5.383, 20.759], [7.494, 6.926, 17.42], [0.8, 3.573, 18.448], [4.777, 4.196, 15.538], [1.097, 6.83, 18.457], [3.067, 5.316, 20.819], [0.556, 3.528, 22.199], [0.304, 8.692, 18.56], [8.426, 8.682, 21.165], [9.94, 1.562, 22.486], [3.478, 8.702, 16.936], [10.382, 5.272, 19.126], [9.608, 3.551, 17.011], [7.423, 10.476, 21.162], [3.427, 4.955, 16.954], [9.96, 5.353, 22.539], [7.652, 9.12, 18.957], [5.44, 8.531, 20.381], [7.456, 6.99, 20.189], [5.274, 9.203, 17.774], [3.986, 6.906, 21.88], [4.352, 10.664, 21.066], [4.162, 1.254, 15.626], [0.848, 4.843, 14.025], [0.266, 3.3, 15.373], [4.629, 1.418, 18.884], [2.346, 6.951, 16.667], [0.732, 10.412, 22.092], [7.141, 3.128, 16.158], [1.607, 9.292, 13.013], [9.818, 4.805, 12.657], [6.249, 0.626, 12.788], [9.385, 6.774, 13.729], [4.971, 5.673, 14.143], [2.409, 10.462, 16.979], [4.025, 2.843, 14.093], [0.57, 7.118, 15.096], [8.851, 3.917, 14.208], [6.76, 6.078, 14.908], [6.354, 9.724, 16.203], [9.902, 10.358, 15.061], [9.515, 0.837, 10.54], [8.949, 1.64, 15.156], [6.798, 0.903, 17.512]]}, "run_times": ["melt and quench of 2 cells with the learned potential PET-MAD, 64 runs (160 atoms): 2,253 to 5,041 s each on 4 vCPUs (AMD EPYC, Intel Xeon).", "r²SCAN relaxation, 128 runs (160 atoms): 98 to 742 s each on 16 vCPUs (AMD EPYC, Intel Xeon).", "HSE06 single point, 4 runs (160 atoms): 437 to 565 s each on 16 vCPUs (AMD EPYC)."]}